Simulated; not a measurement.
{"subject": "a clean grain boundary", "material": "Ru (hcp)", "boundary": "(21-32) twin boundary", "method": "Plane-wave PAW DFT in our DFT code, at 0 K, without vibrations or spin–orbit coupling. The cell is a periodic bicrystal of 60 atoms, with two equivalent boundaries about 13 Å apart. r²SCAN relaxed its atoms (to 0.01 eV/Å, from a shaken start in place of the program's test for saddles) and its third vector, with the other two held at r²SCAN's bulk lattice. The boundary's energy is the bicrystal's excess over the perfect crystal, on the same k-points in the plane. The work of separation is the energy to part one boundary into two faces in the same repeat, so it has no plastic work and no larger reconstruction. The faces are as the cut leaves them, and may keep part of the boundary. r²SCAN relaxed the faces on a coarser mesh, and their energy is on the bicrystal's. The values in PBEsol and RPBE are single points on r²SCAN's structures, scaled evenly to each method's own bulk volume. The bicrystal's mesh has 102 k-points, a Gaussian smearing of 0.15 eV is extrapolated to none, and the smooth cutoff's middle is 450 eV in r²SCAN, 450 eV in PBEsol and 450 eV in RPBE. The search for lower electronic states was on for these energies.", "search": "Potentials only proposed the structures. 1,392 trials, many with annealing, varied the grains' slide and the boundary's number of atoms, in repeats of up to 2 coincidence cells. Most ran on the learned potential NEP89, and the learned potential PET-MAD ranked the best. The first two searches, which were independent, ended on the same energy. r²SCAN relaxed 4 candidates, and this is the lowest that ended soundly, or the simplest within 0.003 J/m² plus 0.7% of it. The cut is the weakest that the potential found among 40 flat and wavy ones, with the two weakest compared in r²SCAN.", "lab_check": "This sort missed its lab check, of clean boundaries in metals. The median of three of our higher-energy boundaries stood for a polycrystal. The energies were measured hot, and ours are at 0 K. Works of separation are unchecked.", "our_tests": "These are of samples from all our crystals. Of 62 boundaries searched again, about three times as long and from other seeds, 4 fell by 3 to 5% in energy and no other by over 1%. In 30, grains 1.7 times as thick changed the energy by 1.3% on average (at most 6.5%), and the excess volume by 0.03 Å (10% of its mean). Relaxing 13 again, with no symmetry and the program's own tolerances and test for saddles, left 12 within 0.5%, while one grain of the other transformed. On six, VASP's r²SCAN was within 3% of our DFT code's in the work of separation, and in the energy within 4%, or 0.003 J/m² for a twin of 0.02.", "geometry": {"relation": "The upper grain is the lower one turned by 180° about the boundary's normal.", "disorientation_deg": 50, "lower_grain's_directions": {"x": "[2-1-1-3]"}, "r²SCAN_lattice_constants_A": [2.704, 2.704, 4.262], "in_series": ["twins by 180° about the boundary's normal"]}, "boundary_energy_J_m2": {"r²SCAN": 2.05, "PBEsol": 2.179, "RPBE": 1.864}, "work_of_separation_J_m2": {"r²SCAN": 4.93, "PBEsol": 5.28, "RPBE": 4.11}, "agreement": "The methods agree on the sign of the boundary's energy, and span 15% of r²SCAN's value. The methods agree on the sign of the work of separation, and span 24% of r²SCAN's value.", "r²SCAN_form": {"about": "A bond joins atoms within 3.24 Å. An atom is disturbed if its nearest shells, of twelve or more atoms, lie, as a root mean square, over a tenth of the shortest bond from their places in either grain. A hole's radius is the distance from its middle to the nearest nucleus. Counts are for one boundary.", "excess_volume_A3_per_A2": 0.29, "repeat_in_coincidence_cells": 1, "repeat's_area_A2": 33.0, "the_boundary's_plane_is": "no mirror or glide plane", "disturbed_atoms_per_nm2": 39.4, "net_bonds_missing_per_nm2": 15.1, "bonds_cut_in_separation_per_nm2": 54.5, "shortest_distances_A": {"bicrystal": {"Ru–Ru": 2.45}, "bulk": {"Ru–Ru": 2.64}}, "roomiest_hole's_radius_A": {"bicrystal": 2.03, "bulk": 1.89}}, "r²SCAN_sites": {"about": "The 12 most disturbed of the boundary's unlike sites, and then the bulk's.", "columns": ["element", "height_over_the_boundary_A", "in_each_repeat", "bonds", "shortest_bond_A", "mean_bond_A", "voronoi_volume_A3", "bader_charge_e"], "rows": [["Ru", 0.04, 1, 10, 2.46, 2.58, 13.1, -0.03], ["Ru", -0.4, 1, 12, 2.45, 2.72, 13.7, -0.01], ["Ru", 0.32, 1, 11, 2.67, 2.81, 16.4, -0.01], ["Ru", -0.96, 1, 10, 2.5, 2.7, 15.3, 0.0], ["Ru", 0.83, 1, 12, 2.5, 2.77, 14.7, 0.03], ["Ru", -1.26, 1, 12, 2.65, 2.73, 14.4, -0.01], ["Ru", 1.86, 1, 11, 2.45, 2.63, 13.1, -0.02], ["Ru", 2.22, 1, 12, 2.55, 2.72, 14.4, 0.01], ["Ru", 2.49, 1, 11, 2.61, 2.67, 14.1, 0.01], ["Ru", 1.4, 1, 12, 2.59, 2.69, 13.8, -0.03], ["Ru", -2.26, 1, 11, 2.46, 2.63, 13.4, 0.0], ["Ru", -1.88, 1, 12, 2.61, 2.69, 13.7, -0.02], ["Ru", "bulk", null, 12, 2.64, 2.67, 13.5, 0.0]]}, "r²SCAN_other_forms": [{"repeat_in_coincidence_cells": 1, "boundary_energy_J_m2": 2.247, "excess_volume_A3_per_A2": 0.34}, {"repeat_in_coincidence_cells": 1, "boundary_energy_J_m2": 2.308, "excess_volume_A3_per_A2": 0.34}], "r²SCAN_structure": {"about": "The relaxed bicrystal, in Cartesian Å. One boundary lies at z = 12.55, and the other at about 0.", "cell": [[5.048, 0.0, 0.0], [2.151, 6.542, 0.0], [0.0, 0.0, 25.11]], "atoms": ["Ru 4.26 6.49 0.04", "Ru 1.32 2.49 0.32", "Ru 3.31 4.29 0.83", "Ru 5.88 5.00 1.40", "Ru 0.46 0.43 1.86", "Ru 2.97 0.96 2.22", "Ru 4.76 2.86 2.49", "Ru 2.27 3.39 3.02", "Ru 4.04 5.33 3.30", "Ru 6.57 5.87 3.89", "Ru 1.21 1.27 4.18", "Ru 3.72 1.81 4.71", "Ru 5.50 3.70 4.94", "Ru 2.97 4.27 5.49", "Ru 4.78 6.20 5.78", "Ru 0.10 0.21 6.33", "Ru 1.91 2.13 6.61", "Ru 4.43 2.70 7.16", "Ru 6.21 4.59 7.40", "Ru 3.69 5.15 7.93", "Ru 3.37 0.54 8.22", "Ru 0.86 1.09 8.80", "Ru 2.62 3.03 9.10", "Ru 5.16 3.56 9.64", "Ru 1.90 5.46 9.83", "Ru 4.41 6.01 10.30", "Ru 4.08 1.39 10.67", "Ru 1.57 1.99 11.29", "Ru 3.36 3.92 11.59", "Ru 2.60 6.28 12.15", "Ru 2.94 0.05 12.59", "Ru 5.88 4.05 12.87", "Ru 3.89 2.25 13.38", "Ru 1.31 1.54 13.95", "Ru 6.74 6.11 14.42", "Ru 4.23 5.58 14.78", "Ru 2.43 3.68 15.05", "Ru 4.93 3.15 15.57", "Ru 3.15 1.21 15.86", "Ru 0.63 0.67 16.45", "Ru 5.99 5.27 16.74", "Ru 3.48 4.73 17.27", "Ru 1.70 2.84 17.50", "Ru 4.23 2.27 18.04", "Ru 2.42 0.34 18.33", "Ru 7.10 6.34 18.88", "Ru 5.29 4.41 19.17", "Ru 2.77 3.84 19.72", "Ru 0.98 1.95 19.96", "Ru 3.50 1.39 20.49", "Ru 3.82 6.00 20.77", "Ru 6.34 5.45 21.36", "Ru 4.58 3.51 21.65", "Ru 2.04 2.98 22.19", "Ru 5.30 1.08 22.39", "Ru 2.79 0.53 22.85", "Ru 3.11 5.15 23.23", "Ru 5.63 4.56 23.85", "Ru 3.83 2.62 24.15", "Ru 4.60 0.26 24.71"]}, "notes_on_the_results": {"doubts": ["In r²SCAN the cleaved cell is spin-polarised."]}, "run_times": ["search for the boundary's low forms, on the learned potential NEP89 (in LAMMPS) and the learned potential PET-MAD, 2 runs: 257 to 416 s each on 16 vCPUs (Intel Xeon).", "r²SCAN relaxation of the bulk, in our DFT code (2 atoms): 21 s on 16 vCPUs (AMD EPYC).", "r²SCAN relaxation of one form of the boundary, with single points of it and of the perfect crystal, in our DFT code, 4 runs (58 to 62 atoms): 218 to 233 s each on 16 vCPUs (AMD EPYC).", "r²SCAN single points of the bicrystal and the perfect crystal, in our DFT code, 3 runs (58 to 62 atoms): 372 to 493 s each on 16 vCPUs (AMD EPYC).", "search for the weakest cut, on the learned potential PET-MAD (60 atoms): 91 s on 16 vCPUs (AMD EPYC).", "r²SCAN relaxation and single point of the cleaved cell, in our DFT code, 2 runs (60 atoms): 1,205 to 1,258 s each on 16 vCPUs (AMD EPYC).", "PBEsol relaxation of the bulk, in our DFT code (2 atoms): 17 s on 16 vCPUs (AMD EPYC).", "PBEsol single points of the bicrystal and the perfect crystal, in our DFT code (60 atoms): 228 s on 16 vCPUs (AMD EPYC).", "PBEsol single point of the cleaved cell, in our DFT code (60 atoms): 246 s on 16 vCPUs (AMD EPYC).", "RPBE relaxation of the bulk, in our DFT code (2 atoms): 17 s on 16 vCPUs (AMD EPYC).", "RPBE single points of the bicrystal and the perfect crystal, in our DFT code (60 atoms): 327 s on 16 vCPUs (AMD EPYC).", "RPBE single point of the cleaved cell, in our DFT code (60 atoms): 271 s on 16 vCPUs (AMD EPYC)."]}